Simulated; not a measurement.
{"formula": "Ta5Sb", "space_group": "Cmmm", "property": "Bader charges", "method": {"name": "r²SCAN, with Bader's analysis of the density", "program": "our DFT code", "known_error": "In our tests on over 100 crystals, our DFT code's and VASP's mean charges of an element differed by 0.01 e in the median, and by about 0.3 e at most, in perchlorates, where our DFT code's match a calculation with all the electrons."}, "notes": ["Sites are numbered by element in the order of the structure's list, and are given only where an element's atoms differ by 0.05 e or more.", "A Bader charge is not an oxidation state: in a salt it's usually smaller, and in an alloy it also counts how the atoms share the space.", "Our own script averages the atoms' charges, and gives any maximum of the density on a bond between two like atoms of a non-metal or metalloid to those atoms.", "Electrons between the atoms, as in an electride, count as an atom's unless the density has a maximum there.", "The values leave out spin–orbit coupling."], "values": {"mean_charges_e": {"Ta": 0.2, "Sb": -0.99}, "charges_of_unlike_sites_e": {"Ta1": 0.26, "Ta2": 0.2, "Ta3": 0.16}, "mean_basin_volumes_Å3": {"Ta": 17.6, "Sb": 22.5}}, "structure": {"cell": {"a": 4.585, "b": 13.615, "c": 3.537}, "sites": [["Ta", "2a", 0, 0, 0], ["Ta", "4i", 0, 0.3288, 0], ["Ta", "4j", 0, 0.1626, 0.5], ["Sb", "2c", 0.5, 0, 0.5]], "relaxed_in": "r²SCAN", "starting_structure": "a calculated one from the Alexandria database"}, "ground_state": {"method": "r²SCAN", "program": "our DFT code", "energy_above_hull_meV_per_atom": 71, "magnetic_order": "none"}, "run_times": {"this_property": ["Our DFT code, r²SCAN single point with Bader charges (6 atoms, 864 k-points): 40 s on 4 vCPUs (AMD EPYC)."]}}